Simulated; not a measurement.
{"conductor": "Al3Ti (D022)", "space_group": "I4/mmm (139)", "shape": "a free-standing (112) film", "atoms_in_the_bare_cut's_repeat": "Al30Ti10", "nominal_thickness_nm_at_r²SCAN's_lattice": 2.28, "series": ["The (112) films of Al3Ti (D022)"], "about": "The ballistic conductance counts the channels that are open along the current, with the atoms at rest. It's the most that this perfect periodic structure could pass, with ideal contacts, and isn't a resistivity: a real line conducts far less once it's longer than a mean free path, and roughness can scatter its surface's states most.", "method": "Plane-wave PAW DFT in VASP, in r²SCAN, PBEsol and RPBE, at 450 eV, with the datasets Al and Ti_pv, about 15 Å of vacuum and no dipole correction. The structure is r²SCAN's, and in PBEsol and RPBE it's scaled evenly to that method's own bulk volume, without being relaxed again. The self-consistent run, which gives the work function, has a Gaussian smearing of 0.06 eV, and k-points that span 60 Å or more. In its fixed potential we took the bands and their slopes at 81 k-points in r²SCAN. Our own script then continued each level linearly across its cell of that mesh, found the chemical potential at 300 K, and averaged the number of open channels over the electrons' energies. The bulk's values are calculated likewise, along the same direction. The nominal thickness is that of a layer that holds the conductor's atoms at the bulk's mean volume for an atom. The excess energy is at 0 K, over as much of the bulk crystal as its atoms make. 1 fΩ m² is 10⁻¹⁵ Ω m², and one quantum is 77.5 µS.", "structure_found_by": "It's a flat cut through the crystal. It keeps r²SCAN's bulk lattice along its plane, in the shortest repeat. PBEsol relaxed all its atoms, both as cut and from a shaken start with no symmetry. The shaken one ended no lower, to within 11 meV, so r²SCAN then relaxed the other. Longer repeats and other packings weren't searched, so it needn't be the lowest form, and a real film might reconstruct or break up. r²SCAN's relaxation has 0.1 eV of smearing, and k-points that span 40 Å or more. With those it also tried a start with parallel moments and one with mixed signs. The cell is 0.014 eV lower with moments, so it was relaxed again with them, and the other methods start from those. Each method's final run also started from larger moments, whose state is taken, with no further relaxation, if it's over 3 meV lower. Another magnetic order may be lower still.", "tests": "Our sums gave free electrons' exact conductance within 1% in one, two and three dimensions, but they can miscount at a node or a small gap, usually upwards, unless the mesh there is very fine. Several metals' bulk conductances are within about 1% of those that a second code, our DFT code, gave by another method, and CoSi's and CuAl2's within 3%. A finer mesh moved most tested bulks' by at most about 1%. In seven films, of Cu, Ru, Mo, NiAl, MoP, CoSi and NbAs, a cutoff of 600 eV, 5 Å more vacuum, denser k-points or a finer mesh for the bands moved r²SCAN's conductance by at most 1.1%, its excess energy by 0.4% and its work function by 0.03 eV (0.7%). ", "lab_check": "The conductance hasn't been checked against measurements. The work functions missed our check, on 24 clean faces of ten elements, in films of 1.5 nm or more, against Derry, Kern and Worth's recommended values (as arXiv:1902.07811 quotes them). On average r²SCAN's were 0.28 eV (5.9%) off, PBEsol's 0.20 eV (4.2%) and RPBE's 0.41 eV (8.7%), mostly too low, where our mark was 5%. Their changes between faces were 38 to 43% off, against a mark of 35%, though about 89% had the right sign.", "doubts": ["Some of these results are doubtful; see the notes after them."], "results": {"r²SCAN": {"ballistic_conductance_along": {"[11-1]": {"in_quanta_of_2e2_over_h_per_nm_of_width": 10.1, "per_area_of_the_cross_section_per_fOhm_m2": 0.342, "the_bulk's_per_fOhm_m2": 0.516, "over_the_bulk's": 0.663, "quanta_with_the_chemical_potential_shifted_by_eV": {"-0.2": 12.1, "-0.1": 11.1, "+0.1": 9.77, "+0.2": 9.39}, "percent_in_the_up_spin": 48, "conductivity_over_the_bulk's_if_all_states_had_one_lifetime": 0.428}, "[1-10]": {"in_quanta_of_2e2_over_h_per_nm_of_width": 8.58, "per_area_of_the_cross_section_per_fOhm_m2": 0.291, "the_bulk's_per_fOhm_m2": 0.494, "over_the_bulk's": 0.589, "quanta_with_the_chemical_potential_shifted_by_eV": {"-0.2": 9.83, "-0.1": 9.77, "+0.1": 7.93, "+0.2": 7.74}, "percent_in_the_up_spin": 49, "conductivity_over_the_bulk's_if_all_states_had_one_lifetime": 0.351}}, "density_of_states_at_the_chemical_potential_per_eV_and_atom_of_the_conductor": 0.418, "the_bulk's_density_of_states": 0.395, "work_function_eV": 4.17, "excess_energy_eV_per_atom": 0.139, "excess_energy_per_nominal_surface_J_m2": 1.62, "moments_in_the_atoms'_spheres_muB": {"least": -0.04, "most": 0.56, "sum": 0.98}}, "PBEsol": {"lengths_scaled_by": 0.999, "ballistic_conductance_along": {"[11-1]": {"in_quanta_of_2e2_over_h_per_nm_of_width": 10.7, "per_area_of_the_cross_section_per_fOhm_m2": 0.363, "the_bulk's_per_fOhm_m2": 0.514, "over_the_bulk's": 0.705, "quanta_with_the_chemical_potential_shifted_by_eV": {"-0.2": 12.8, "-0.1": 11.3, "+0.1": 10.4, "+0.2": 9.29}, "conductivity_over_the_bulk's_if_all_states_had_one_lifetime": 0.43}, "[1-10]": {"in_quanta_of_2e2_over_h_per_nm_of_width": 9.05, "per_area_of_the_cross_section_per_fOhm_m2": 0.307, "the_bulk's_per_fOhm_m2": 0.49, "over_the_bulk's": 0.627, "quanta_with_the_chemical_potential_shifted_by_eV": {"-0.2": 9.98, "-0.1": 9.74, "+0.1": 8.37, "+0.2": 8.52}, "conductivity_over_the_bulk's_if_all_states_had_one_lifetime": 0.359}}, "density_of_states_at_the_chemical_potential_per_eV_and_atom_of_the_conductor": 0.535, "the_bulk's_density_of_states": 0.424, "work_function_eV": 4.19, "excess_energy_eV_per_atom": 0.143, "excess_energy_per_nominal_surface_J_m2": 1.68, "moments_in_the_atoms'_spheres_muB": "none"}, "RPBE": {"lengths_scaled_by": 1.0133, "ballistic_conductance_along": {"[11-1]": {"in_quanta_of_2e2_over_h_per_nm_of_width": 10.6, "per_area_of_the_cross_section_per_fOhm_m2": 0.355, "the_bulk's_per_fOhm_m2": 0.503, "over_the_bulk's": 0.707, "quanta_with_the_chemical_potential_shifted_by_eV": {"-0.2": 12.8, "-0.1": 11.3, "+0.1": 10.3, "+0.2": 9.19}, "conductivity_over_the_bulk's_if_all_states_had_one_lifetime": 0.433}, "[1-10]": {"in_quanta_of_2e2_over_h_per_nm_of_width": 8.88, "per_area_of_the_cross_section_per_fOhm_m2": 0.297, "the_bulk's_per_fOhm_m2": 0.479, "over_the_bulk's": 0.621, "quanta_with_the_chemical_potential_shifted_by_eV": {"-0.2": 10.2, "-0.1": 9.75, "+0.1": 8.16, "+0.2": 8.38}, "conductivity_over_the_bulk's_if_all_states_had_one_lifetime": 0.36}}, "density_of_states_at_the_chemical_potential_per_eV_and_atom_of_the_conductor": 0.551, "the_bulk's_density_of_states": 0.438, "work_function_eV": 4.03, "excess_energy_eV_per_atom": 0.121, "excess_energy_per_nominal_surface_J_m2": 1.39, "moments_in_the_atoms'_spheres_muB": "none"}}, "agreement_on_the_conductance_per_area": {"[11-1]": {"range_across_methods_as_percent_of_their_mean": 6, "it_is": "below the bulk's in every method"}, "[1-10]": {"range_across_methods_as_percent_of_their_mean": 5, "it_is": "below the bulk's in every method"}}, "inside_the_film": {"about": "In r²SCAN. The shares of the conductance along [11-1] weigh each state by its projections on the atoms' spheres, which favour d orbitals.", "layers": 10, "spacings_of_the_top_layers_in_the_bulk_and_here_A": [[2.285, 2.278], [2.285, 2.293], [2.285, 2.283]], "percent_of_the_conductance_by_layer_from_the_top": [["Al3Ti", 12.9], ["Al3Ti", 9.2], ["Al3Ti", 9.0], ["Al3Ti", 9.1], ["Al3Ti", 9.7], ["Al3Ti", 9.7], ["Al3Ti", 9.1], ["Al3Ti", 9.0], ["Al3Ti", 9.2], ["Al3Ti", 12.9]]}, "structure_in_r²SCAN": {"repeat_A": [[5.0601, 0.0, 0.0], [0.0, 5.4056, 0.0]], "currents'_directions": {"[11-1]": [1.0, 0.0, 0.0], "[1-10]": [0.0, 1.0, 0.0]}, "atoms_A": [["Al", 4.707, 4.011, 7.523], ["Al", 4.707, 1.394, 7.523], ["Al", 2.037, 0.0, 7.434], ["Ti", 2.218, 2.703, 7.592], ["Al", 1.115, 1.357, 9.797], ["Al", 1.115, 4.048, 9.797], ["Al", 3.664, 2.703, 9.839], ["Ti", 3.63, 0.0, 9.75], ["Al", 2.553, 4.052, 12.086], ["Al", 2.553, 1.354, 12.086], ["Al", 0.015, 0.0, 12.076], ["Ti", 0.026, 2.703, 12.107], ["Al", 3.993, 1.352, 14.373], ["Al", 3.993, 4.054, 14.373], ["Al", 1.461, 2.703, 14.381], ["Ti", 1.461, 0.0, 14.362], ["Al", 0.373, 4.054, 16.657], ["Al", 0.373, 1.351, 16.657], ["Al", 2.901, 0.0, 16.653], ["Ti", 2.906, 2.703, 16.663], ["Al", 1.814, 1.352, 18.943], ["Al", 1.814, 4.054, 18.943], ["Al", 4.347, 2.703, 18.947], ["Ti", 4.342, 0.0, 18.937], ["Al", 3.255, 4.055, 21.227], ["Al", 3.255, 1.351, 21.227], ["Al", 0.727, 0.0, 21.219], ["Ti", 0.726, 2.703, 21.238], ["Al", 4.695, 1.349, 23.514], ["Al", 4.695, 4.056, 23.514], ["Al", 2.173, 2.703, 23.524], ["Ti", 2.161, 0.0, 23.493], ["Al", 1.073, 4.06, 25.803], ["Al", 1.073, 1.345, 25.803], ["Al", 3.584, 0.0, 25.761], ["Ti", 3.618, 2.703, 25.85], ["Al", 2.541, 1.309, 28.077], ["Al", 2.541, 4.097, 28.077], ["Al", 0.151, 2.703, 28.166], ["Ti", -0.031, 0.0, 28.008]], "their_moments_muB": [0.0, 0.0, 0.0, 0.57, 0.0, 0.0, 0.0, -0.01, 0.0, 0.0, 0.0, -0.03, 0.0, 0.0, 0.0, 0.0, 0.0, 0.0, 0.0, 0.0, 0.0, 0.0, 0.0, 0.0, 0.0, 0.0, 0.0, 0.0, 0.0, 0.0, 0.0, -0.03, 0.0, 0.0, 0.0, -0.01, 0.0, 0.0, 0.0, 0.57]}, "notes_on_the_results": {"doubts": ["It has moments in r²SCAN, unlike the bulk in these runs. r²SCAN tends to overestimate a metal's moments, so they may be too large or spurious.", "The methods differ by over half on the largest moment, which is part of their spread."]}, "run_times": ["r²SCAN relaxation of a bulk crystal, in VASP, 2 runs (4 atoms): 65 to 144 s each on 16 vCPUs (AMD EPYC).", "r²SCAN bands of a bulk crystal, in VASP (4 atoms): 1,360 s on 32 vCPUs (Intel Xeon).", "PBEsol relaxation of a bulk crystal, in VASP, 2 runs (4 atoms): 24 to 29 s each on 16 vCPUs (AMD EPYC, Intel Xeon).", "PBEsol bands of a bulk crystal, in VASP (4 atoms): 480 s on 32 vCPUs (AMD EPYC).", "RPBE relaxation of a bulk crystal, in VASP, 2 runs (4 atoms): 26 to 50 s each on 16 vCPUs (AMD EPYC).", "RPBE bands of a bulk crystal, in VASP (4 atoms): 1,020 s on 32 vCPUs (AMD EPYC).", "PBEsol relaxation of a film, in VASP, 2 runs (40 atoms): 428 to 892 s each on 32 vCPUs (AMD EPYC, Intel Xeon).", "r²SCAN relaxation of a film, in VASP, 2 runs (40 atoms): 714 to 4,728 s each on 32 vCPUs (AMD EPYC).", "r²SCAN single point of a film, in VASP, 3 runs (40 atoms): 1,469 to 3,271 s each on 32 vCPUs (AMD EPYC).", "r²SCAN bands of a film, in VASP (40 atoms): 12,923 s on 32 vCPUs (AMD EPYC).", "r²SCAN single point of a bulk crystal, in VASP (4 atoms): 827 s on 16 vCPUs (AMD EPYC).", "PBEsol bands of a film, in VASP (40 atoms): 3,853 s on 32 vCPUs (AMD EPYC).", "PBEsol single point of a film, in VASP (40 atoms): 1,592 s on 32 vCPUs (AMD EPYC).", "PBEsol single point of a bulk crystal, in VASP (4 atoms): 248 s on 16 vCPUs (AMD EPYC).", "RPBE bands of a film, in VASP (40 atoms): 4,160 s on 32 vCPUs (AMD EPYC).", "RPBE single point of a film, in VASP (40 atoms): 1,884 s on 32 vCPUs (AMD EPYC).", "RPBE single point of a bulk crystal, in VASP (4 atoms): 174 s on 16 vCPUs (AMD EPYC)."]}